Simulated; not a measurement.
{"step": "SiI3CH2CHCH2* → CH2CHCH2* + SiI3*", "face": "MnP-type RhSi(011)", "about": "Part of a network of reactions for the thermal atomic layer deposition of RhSi on itself. The slab was cut from the crystal at rev-vdW-DF2's lattice (a = 5.570, b = 3.107, c = 6.393 Å), and is 7.0 Å thick, with its lowest 50% of atoms held and Si outermost. In rev-vdW-DF2 it had the lowest surface energy of 38 endings of 9 low-index faces that aren't polar, each in its smallest cell, at chemical potentials midway between those of the film's equilibria with its two neighbouring solids. In rev-vdW-DF2's tests of this slab with Cl, CO and an adatom, a finer k-mesh than the energies' moved an energy of adsorption by up to 0.02 eV (1.2%), and more held layers by 0.05 eV (3.8%), where the percentages are of those energies' mean size. The film is taken to be this form of the crystal, though it may grow in another, or be amorphous.", "method": "Plane-wave PAW DFT in our DFT code. rev-vdW-DF2 made the structures and vibrations, from starts that learned potentials proposed, and r²SCAN+rVV10, optB88-vdW and RPBE are single points on those structures. optB88-vdW is close kin to rev-vdW-DF2, so their agreement shows little, and RPBE has no dispersion, so it binds large fragments too weakly. A star marks what is adsorbed. Each fragment is alone in its cell on a clean face, where a film that grows is crowded and rough. Energies are electronic, with no zero-point energy unless they say so. The slab is Rh48Si48, with its lowest 48 atoms held, in a cell of 1.58 nm² by 27.5 Å, with a dipole correction. Its k-mesh is 2×2 shifted for structures and 2×2 shifted for energies, which are extrapolated from a Gaussian smearing of 0.2 eV. Each energy had a search for lower electronic states. rev-vdW-DF2's also tested for a magnet, and the other methods have spin only where it found one. Wavenumbers are with the slab held still, so by the reduced mass the stretch of a bond to one of its atoms is too low, by up to about half where that atom is much the lighter. Reactants and products are each at their lowest found, and apart, from runs that aren't among those timed here. For a metal complex that any cycle doses, a whole silane, H2, O2, O3 and N2O, that is only among the forms in which it lands from the gas. Free molecules and solids were relaxed in rev-vdW-DF2 too, in cells and meshes of their own, and each method has one cutoff for them and the slab. Atoms count as bonded within 1.22 times the sum of their covalent radii plus 0.1 Å, and hollows of different stacking aren't told apart.", "search": "The learned potential PET-MAD began 18 scans and 40 guesses with the bonds half made, and refined the lowest, which it also tried at 24 other places. Another learned potential climbed from 32 copies of the lowest tops. DFT tried 4 of the lowest paths, and a lower one may exist. Moves between sites and conformers are taken to be faster than the step. One calculator jumped between all these structures, which is the likely cause of any warning on its trajectory's energy.", "known_errors": ["Against 15 barriers of small molecules on Ru, Rh, Ir and NiAl, derived from measurements (three are those of functionals that match molecular beams, one of them RPBE), the mean absolute error was 0.41 eV (46% of the mean size) in rev-vdW-DF2, 0.50 (55%) in r²SCAN+rVV10, 0.35 (39%) in optB88-vdW and 0.16 (18%) in RPBE. On average rev-vdW-DF2 put the 7 from the gas 0.56 eV (77%) too low, the 5 splittings on the surface 0.29 eV (31%) too low and the 3 recombinations 0.28 eV (22%) too high. In rev-vdW-DF2, 29 differences between them of over 0.2 eV (0.87 on average) were 58% off, and 86% had the right sign. So rev-vdW-DF2 missed our pass mark (0.2 eV and 25%, with differences under 50% off and 85% right in sign). RPBE met it. Trends between faces are barely tested. No measured case had a halogen, a precursor or a large ligand, or was on Mo or a silicide.", "A random 162 steps were searched again on PET-MAD alone, about three times as hard and from another seed. In rev-vdW-DF2 its top was over 0.1 eV lower (about 14% of a typical barrier) in 24, and that much higher in 11. Only 10 of the lower ones were converged saddles that lead to the products, and those were at most 0.5 eV lower.", "As a test of the program alone, VASP made r²SCAN+rVV10 single points on the same structures for 1099 steps of smaller fragments without spin. Its barriers differed from our DFT code's by a mean 0.004 eV (0.6% of their mean size), and by at most 0.03."], "outcome": "The top is a saddle that was converged on DFT's forces, with a negative curvature along its mode. DFT relaxations from its two sides gave the structures before and after it. Those could stop at 0.05 eV/Å, so either may be a shelf and no true minimum.", "top_above_the_reactants_eV": {"rev-vdW-DF2": 0.88, "r²SCAN+rVV10": 1.09, "optB88-vdW": 0.91, "RPBE": 1.0, "range": "0.21 eV, 22% of their mean size (0.21 eV without RPBE)"}, "top_above_the_free_molecule_eV": {"rev-vdW-DF2": -0.61, "r²SCAN+rVV10": -0.56, "optB88-vdW": -0.68, "RPBE": 0.99, "range": "1.67 eV, 235% of their mean size (0.12 eV without RPBE)", "signs": "differ, but only by RPBE's"}, "rates": {"about": "By transition-state theory, at kT/h over the highest in free energy of the top and the two sides, with no tunnelling, diffusion or count of equivalent paths. Where two fragments meet, a constant is per site, and is to be multiplied by both coverages. The adsorbate's atoms vibrate harmonically on a rigid slab, with imaginary modes and those under 50 cm⁻¹ raised to that, which understates the entropy of what is loosely bound.", "°C": [200, 300, 400], "forward": {"rev-vdW-DF2_zero_point_change_to_the_top_eV": -0.05, "rev-vdW-DF2_prefactor_over_the_top_at_300_°C_per_s": "4.9e+13", "log10_rate_constant_per_s": {"rev-vdW-DF2": [4.7, 6.4, 7.5], "r²SCAN+rVV10": [2.5, 4.5, 6.0], "optB88-vdW": [4.4, 6.1, 7.3], "RPBE": [3.5, 5.4, 6.7], "range": [2.2, 1.9, 1.5], "range_without_RPBE": [2.2, 1.9, 1.5]}}, "from_the_gas": {"about": "Of an ideal gas that is trapped at every collision, and then either leaves or takes this step, on 15 sites a nm².", "collisions_per_site_and_s_at_10_Pa": [3800.0, 3500.0, 3200.0], "log10_chance_per_collision": {"rev-vdW-DF2": [-0.3, -1.0, -1.7], "r²SCAN+rVV10": [-0.6, -1.4, -2.0], "optB88-vdW": [-0.1, -0.5, -1.1], "RPBE": [-17.0, -15.0, -13.6], "range": [16.9, 14.5, 12.5], "range_without_RPBE": [0.5, 0.9, 0.9]}}}, "in_rev-vdW-DF2": {"apart": {"SiI3CH2CHCH2*": "C to 1 Si (×2); I to 1 Rh", "CH2CHCH2*": "C to 1 Si (×2)"}, "along_the_path": {"before": {"eV_against_the_top_on_the_structures_mesh": -0.59, "parting_C6–Si9_Å": 1.92, "bonded": "C to 1 Si; C to 1 Rh"}, "top": {"eV_against_the_top_on_the_structures_mesh": 0.0, "parting_C6–Si9_Å": 2.43, "bonded": "C to 1 Si; C to 1 Rh; I to 1 Si (×2)"}, "after": {"eV_against_the_top_on_the_structures_mesh": -0.63, "parting_C6–Si9_Å": 4.03, "bonded": "C to 1 Si; C to 1 Rh (×2); I to 1 Si (×2)"}}, "at_the_top": {"bonds_to_the_slab_Å": {"C1–Si(s)": [1.91], "C4–Rh(s)": [2.35], "I10–Si(s)": [2.83], "I11–Si(s)": [2.92]}, "own_bonds_Å": {"C1–C4": 1.5, "C4–C6": 1.41, "Si9–I10": 2.65, "Si9–I11": 2.69, "Si9–I12": 2.54}, "bader_charge_e": -0.82, "bader_charges_e": {"C1": -0.61, "C4": -0.09, "C6": -0.16, "Si9": 0.89, "I10": -0.32, "I11": -0.32, "I12": -0.39}, "work_function_eV": {"clean": 4.84, "with_it": 4.86}, "d_band_centre_of_the_bonded_atoms_when_clean_eV": -2.07, "largest_move_of_a_slab_atom_Å": 0.23, "wavenumbers_cm-1": "204i 17 23 25 31 47 52 63 73 85 137 154 162 237 251 295 377 414 570 707 762 824 920 945 980 1047 1147 1221 1342 1385 1440 2942 2974 3006 3008 3093", "structure_Å": "C1 0.00 0.00 2.00; H2 0.39 -0.84 2.59; H3 0.19 0.96 2.50; C4 -1.43 -0.20 1.60; H5 -1.93 0.71 1.25; C6 -2.27 -1.17 2.17; H7 -3.24 -1.39 1.73; H8 -1.83 -1.99 2.75; Si9 -3.53 0.09 3.82; I10 -5.92 -0.53 2.85; I11 -3.46 2.62 2.94; I12 -3.99 0.33 6.31; Si(s) 0.71 -0.07 0.22; Rh(s) -1.42 -1.26 -0.50; Si(s) -5.39 -0.46 0.08; Si(s) -4.03 2.89 0.08"}}, "notes": ["SiI3* has no energy, as it relaxed to SiI2* + I*.", "SiI3CH2CHCH2* is taken as it lands from the gas, with no full bond from its Si to the slab. A form with one may be much lower, and may be the one in which it lands on another face."], "run_times": ["a search for a fragment's poses with the learned potential PET-MAD (108 atoms): 680 s on 16 vCPUs (AMD EPYC).", "a search for a step's saddles with the learned potential PET-MAD (108 atoms): 1,660 s on 16 vCPUs (AMD EPYC).", "rev-vdW-DF2 search for a saddle and its ends in our DFT code, with the learned potential PET-MAD choosing the steps, 2 runs (108 atoms): 1,746 to 1,754 s each on 16 vCPUs (AMD EPYC, Intel Xeon).", "rev-vdW-DF2 relaxation of a slab in our DFT code (96 atoms): 34 s on 16 vCPUs (AMD EPYC).", "rev-vdW-DF2 single point on a slab in our DFT code, with a search for lower electronic states, 3 runs (96 to 108 atoms): 38 to 483 s each on 16 vCPUs (AMD EPYC).", "r²SCAN+rVV10 single point on a slab in our DFT code, with a search for lower electronic states, 2 runs (96 to 108 atoms): 176 to 191 s each on 16 vCPUs (AMD EPYC).", "optB88-vdW single point on a slab in our DFT code, with a search for lower electronic states, 2 runs (96 to 108 atoms): 39 to 90 s each on 16 vCPUs (AMD EPYC, Intel Xeon).", "RPBE single point on a slab in our DFT code, with a search for lower electronic states, 2 runs (96 to 108 atoms): 37 to 58 s each on 16 vCPUs (AMD EPYC, Intel Xeon).", "searches for saddles and their ends with a learned potential, and not DFT (108 atoms): 29 s on one shared H100.", "rev-vdW-DF2 force constants of an adsorbate by finite differences in our DFT code, 2 runs (108 atoms): 671 to 1,241 s each on 16 vCPUs (AMD EPYC, Intel Xeon)."]}